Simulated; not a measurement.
{"formula": "Pu2Si2O7", "space_group": "C2/m", "property": "magnetic ground state among collinear orders", "method": {"name": "r²SCAN", "program": "dft", "known_error": "On compounds of Ce, Yb and the actinides in our tests, it told rightly whether a magnet has a net moment or is an antiferromagnet in 29 of 41, and gave moments to 30 of 43 that have no magnetic order."}, "notes": ["The moments are spins alone, and a site's is that within a sphere whose radius is about 0.4 of its atom's shortest bond.", "The values with spin–orbit coupling rest on a further run, with no atom moved and the spins started along c. All the others leave it out. A small change in an actinide's spin doesn't show that the coupling matters little.", "A partly filled 5f shell has several states in r²SCAN, and a calculation can end in one that is up to 0.1 eV per atom above the lowest, with another gap and another ranking of the magnetic orders.", "The moments on plutonium are the spins alone, without the orbital moment, which opposes the spin and is usually as large or larger. The real moments on plutonium, and their order, may be quite different, or they may vanish. With five 5f electrons plutonium's real moment is about 1 μB at most, and with six it is zero, so a larger spin here doesn't mean a larger real moment.", "r²SCAN puts the filled 5f levels of plutonium too high and the empty ones too low, so the real gap may be much wider than r²SCAN's, as it was by 1.5 to 2 eV in our tests of three dioxides.", "With spin–orbit coupling a gap in r²SCAN is usually too narrow, so it needn't be nearer the real one than the gap without."], "caution": "Some of these results are doubtful; see the notes after them.", "structure": {"cell": {"a": 7.195, "b": 9.232, "c": 4.75, "beta": 100.8}, "sites": [["Pu", "4g", 0, 0.3044, 0], ["Si", "4i", 0.2116, 0, 0.4178], ["O", "2c", 0, 0, 0.5], ["O", "4i", 0.3652, 0, 0.7165], ["O", "8j", 0.235, 0.1452, 0.2326]], "relaxed_in": "r²SCAN", "starting_structure": "a calculated one from the Alexandria database"}, "values": {"magnetic_order": "antiferromagnetic", "kind_of_order_is_decided_in_this_method": false, "net_moment_μB_per_formula_unit": 0.0, "site_moments_μB": {"Pu": [4.42, -4.42]}, "with_spin_orbit": {"sizes_of_spin_moments_μB": {"Pu": 4.26}}, "without_it_on_the_same_k_points": {"sizes_of_spin_moments_μB": {"Pu": 4.42}}, "list_of_orders": [{"order": "the ground state's order (spins opposed in none of the Pu–Pu pairs at 3.61 Å, all at 3.73 Å and all at 4.75 Å)", "energy_meV_per_magnetic_atom": -1.1}, {"order": "spins opposed in none of the Pu–Pu pairs at 3.61 Å, all at 3.73 Å and none at 4.75 Å", "energy_meV_per_magnetic_atom": -0.9}, {"order": "spins opposed in none of the Pu–Pu pairs at 3.61 Å, half at 3.73 Å and none at 4.75 Å", "energy_meV_per_magnetic_atom": -0.6}, {"order": "spins opposed in none of the Pu–Pu pairs at 3.61 Å, half at 3.73 Å and all at 4.75 Å", "energy_meV_per_magnetic_atom": -0.2}, {"order": "parallel spins", "energy_meV_per_magnetic_atom": 0}, {"order": "spins opposed in all of the Pu–Pu pairs at 3.61 Å, all at 3.73 Å and all at 4.75 Å", "energy_meV_per_magnetic_atom": 2.5}]}, "ground_state": {"method": "r²SCAN", "program": "dft", "energy_above_hull_meV_per_atom": 29}, "notes_on_the_results": {"notes": ["By their coarse meshes of k-points, the list's energies can be several meV off.", "The crystal lies 29 meV per atom above another structure of this formula, one built by analogy in space group P2_1/m.", "The magnetic order is undecided, since the lowest states are too close to rank with confidence. One of them has a net moment of 10.0 μB per formula unit, and the values are for another. Spins are parallel out to 3.61 Å, and opposed in all of the Pu–Pu pairs at 3.73 Å and in all at 4.75 Å.", "This is the lowest state found from 12 collinear starts. The list's distances and energies, per Pu, are from rougher runs with fewer k-points, on the structure relaxed from parallel spins. With the full k-points, and relaxed only where that promised a gain, this state lies 0.9 meV per Pu below parallel spins. Relaxing this order promised next to no gain, so its structure is the one to which the parallel start relaxed. The gap depends on the order: in r²SCAN and on the same k-points, another state, with a net moment of 10.0 μB per formula unit, has a gap that is 0.16 eV narrower. In the rougher runs, an opposed order at +2.8 meV per Pu has a gap in r²SCAN that is 0.29 eV wider than parallel spins'. The list leaves out further states, from +1.0 up."]}}